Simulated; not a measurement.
{"formula": "NiSeO4", "space_group": "C2/c", "property": "magnetic ground state among collinear orders", "method": {"name": "r²SCAN+U (U = 2.4 eV on Ni)", "program": "dft", "known_error": "On oxides and halides with a U in our tests, it told rightly whether a magnet has a net moment or is an antiferromagnet in 158 of 184, missed measured ordered moments by 0.3 μB on average, and gave an order to 10 of 11 that really have none. Its competing phases and elements may have used any of our builds. Put on one zero, their energies agreed within 0.13 meV per atom in nine of ten, but about one magnetic run in fifty ended in another state."}, "notes": ["The moments are spins alone, and a site's is that within a sphere whose radius is about 0.4 of its atom's shortest bond.", "In our tests on oxides of divalent Mn or Ni, the gap in r²SCAN with a U was mostly too narrow, by up to 1.8 eV."], "caution": "Some of these results are doubtful; see the notes after them.", "structure": {"cell": {"a": 8.022, "b": 5.634, "c": 7.42, "beta": 96.61}, "sites": [["Ni", "4c", 0.25, 0.25, 0], ["Se", "4e", 0, 0.0965, 0.25], ["O", "8f", 0.0176, 0.2597, 0.0689], ["O", "8f", 0.1766, 0.0581, 0.7793]], "relaxed_in": "r²SCAN+U (U = 2.4 eV on Ni)", "starting_structure": "a calculated one from the Alexandria database"}, "values": {"magnetic_order": "antiferromagnetic", "kind_of_order_is_decided_in_this_method": true, "net_moment_μB_per_formula_unit": 0.0, "site_moments_μB": {"Ni": [1.7, -1.7]}, "list_of_orders": [{"order": "spins opposed in all of the Ni–Ni pairs at 4.66 Å, all at 4.90 Å and none at 5.14 Å", "energy_meV_per_magnetic_atom": -7.7}, {"order": "the ground state's order (spins opposed in all of the Ni–Ni pairs at 4.66 Å, none at 4.90 Å and all at 5.14 Å)", "energy_meV_per_magnetic_atom": -7.6}, {"order": "spins opposed in half of the Ni–Ni pairs at 4.66 Å, none at 4.90 Å and half at 5.14 Å", "energy_meV_per_magnetic_atom": -3.8}, {"order": "spins opposed in half of the Ni–Ni pairs at 4.66 Å, half at 4.90 Å and all at 5.14 Å", "energy_meV_per_magnetic_atom": -3.8}, {"order": "parallel spins", "energy_meV_per_magnetic_atom": 0}]}, "ground_state": {"method": "r²SCAN+U", "program": "dft", "energy_above_hull_meV_per_atom": 124}, "notes_on_the_results": {"notes": ["By their coarse meshes of k-points, the list's energies can be several meV off.", "The crystal lies 124 meV per atom above another structure of this formula, a measured one (COD 1537319) in space group Cmcm.", "Spins are opposed in all of the Ni–Ni pairs at 4.66 Å and in none at 4.90 Å. The spins form alternating (001) layers, 3.7 Å apart.", "This is the lowest state found from nine collinear starts. The list's distances and energies, per Ni, are from rougher runs with fewer k-points, on the structure relaxed from parallel spins. With the full k-points, and relaxed only where that promised a gain, this state lies 7.6 meV per Ni below parallel spins. Relaxing this order promised next to no gain, so its structure is the one to which the parallel start relaxed. The order that is lowest in the list has no final run to set against this one, so the pattern of the opposed spins is in doubt. The list leaves out further states, from −3.7 up.", "The electrons with a U may settle in several states, and this is the lowest that a search found in this cell."]}}